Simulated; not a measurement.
{"formula": "SrCa2Ag2Al7", "space_group": "R-3m", "property": "surface energy and work function", "of": {"face": "(0 1 -1 2)", "termination": "AgAl2, with Ca at 0.22 Å beneath it as cut"}, "method": {"name": "r²SCAN on a slab", "program": "dft", "known_error": "In our r²SCAN tests, work functions were 0.2 eV too low on average and up to 0.7 (37 faces of 16 crystals), and five elements' mean surface energies within 21% of measurement; compounds' are untested."}, "notes": ["The surface stress is rough: in our test on one face of a metal, it went from 0.8 to 1.9 N/m with the mesh and the thickness.", "The cut breaks 14.8 Ca–Al (3.27 to 3.32 Å), 7.4 Ag–Al (2.79 Å), 7.4 Al–Al (2.78 Å), 7.4 Sr–Al (3.59 Å), 3.7 Ag–Ag (3.27 Å), 3.7 Ca–Ca (3.49 Å) and 3.7 Sr–Ag (3.27 Å) bonds per nm², for the two new faces together.", "The slab is bare and stoichiometric. A learned potential (PET-OMat) chose its cut and starting positions, from which r²SCAN relaxed it. A reconstruction may have been missed, and no other thickness was tried."], "values": {"surface_energy_J_per_m2": 0.99, "work_function_eV": 3.6, "tensile_surface_stress_averaged_over_directions_N_per_m": 1.0, "outer_atoms_move_out_from_slab_middle_A": {"Ag": -0.12, "Al": -0.11}}, "structure": {"cell": {"a": 5.657, "c": 26.843}, "sites": [["Sr", "3a", 0, 0, 0], ["Ca", "6c", 0, 0, 0.1435], ["Ag", "6c", 0, 0, 0.3358], ["Al", "3b", 0, 0, 0.5], ["Al", "18h", 0.1636, 0.8364, 0.2509]], "relaxed_in": "r²SCAN", "starting_structure": "a calculated one from the Open Quantum Materials Database", "slab": {"atoms": 36, "thickness_A": 13.8, "surface_cell": {"a": 5.66, "b": 9.53, "gamma": 90.0}}}, "ground_state": {"method": "r²SCAN", "program": "dft", "energy_above_hull_meV_per_atom": 0, "magnetic_order": "none"}, "run_times": {"this_property": ["The learned potential PET-OMat, first guess at the structure, which DFT may not use (12 atoms): 14 s on 4 vCPUs (AMD EPYC).", "The learned potential PET-OMat, screening and relaxations of candidate slabs, 3 runs (at most 112 atoms): from 42 s (1 face) to 2.5 min (12 faces) on 16 vCPUs, summing to 4.1 min.", "r²SCAN relaxation in a fixed cell, 5 runs (cell with vacuum): from 27 s (36 atoms, 28 k-points, 4 steps) to 82 s (36 atoms, 28 k-points, 10 steps) on 16 vCPUs, summing to 4.4 min.", "r²SCAN single point, 10 runs: from 20 s (24 atoms, 100 k-points, cell with vacuum) to 2.2 min (48 atoms, 60 k-points, cell with vacuum) on 16 vCPUs, summing to 11 min.", "Together these used 5.1 vCPU-hours.", "These runs were for 5 cuts of its faces together."]}}